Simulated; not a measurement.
{"formula": "Mg2RuH4", "space_group": "Cmcm", "property": "elastic stiffness", "method": {"name": "r²SCAN, from the stresses under strains of about 1% with the atoms relaxed, at 0 K", "program": "dft", "known_error": "In our tests of r²SCAN on semiconductors and insulators without moments, the bulk modulus was typically 6% from the measured one (167 crystals), and the shear modulus 4%, mostly too high (57)."}, "notes": ["The constants are the independent ones, in Voigt's notation, with x along a and y in the plane of a and b.", "The first three moduli are a polycrystal's, as Hill's means of Reuss's and Voigt's bounds, and they give the sound speeds and the Debye temperature. The hydrostatic bulk modulus is a single crystal's, in the limit of zero pressure. The minimum conductivity is Cahill's estimate of what vibrations alone would carry in the same solid fully disordered, at high temperature, and isn't the crystal's.", "An elastically stable crystal can still have unstable vibrations.", "The remaining notes are on the crystal's structure and ground state.", "The gap in r²SCAN is typically 20 to 30% too narrow, by our tests."], "structure": {"cell": {"a": 6.973, "b": 8.359, "c": 4.79}, "sites": [["Mg", "8g", 0.2095, 0.1413, 0.25], ["Ru", "4c", 0, 0.8677, 0.25], ["H", "8f", 0, 0.2785, 0.5155], ["H", "8g", 0.2405, 0.8875, 0.25]], "relaxed_in": "r²SCAN", "starting_structure": "a measured one, of the deuterated compound, from the Crystallography Open Database"}, "values": {"bulk_modulus_GPa": 70.7, "shear_modulus_GPa": 45.7, "young_modulus_GPa": 113, "poisson_ratio": 0.23, "elastically_stable": true, "elastic_constants_GPa": {"C11": 97.7, "C12": 62.5, "C13": 31.9, "C22": 128, "C23": 39.9, "C33": 149, "C44": 57.0, "C55": 47.7, "C66": 55.8}, "density_g_per_cm3": 3.66, "hydrostatic_bulk_modulus_GPa": 69.8, "bulk_modulus_bounds_GPa": [69.8, 71.5], "shear_modulus_bounds_GPa": [43.3, 48.2], "universal_anisotropy_index": 0.58, "bulk_over_shear_modulus": 1.55, "young_moduli_along_x_y_z_GPa": [66.1, 85.3, 135], "linear_compressibilities_along_x_y_z_per_TPa": [6.8, 3.12, 4.41], "longitudinal_sound_speed_km_per_s": 6.0, "transverse_sound_speed_km_per_s": 3.54, "mean_sound_speed_km_per_s": 3.92, "debye_temperature_K": 542, "minimum_lattice_thermal_conductivity_W_per_m_K": 1.6}, "ground_state": {"method": "r²SCAN", "program": "dft", "energy_above_hull_meV_per_atom": 0, "magnetic_order": "none"}, "run_times": {"this_property": ["r²SCAN relaxation in a fixed cell for the elastic constants, 7 runs (14 atoms, 144 k-points): from 6 s (1 step) to 12 s (5 steps) on 16 vCPUs (AMD EPYC), summing to 62 s."]}}